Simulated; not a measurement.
{"subject": "Diffusion of one Al adatom on Ni(111)", "series": ["Adatoms on Ni(111), in which the adatom changes", "Al adatoms on metals' close-packed faces, in which the substrate's metal changes"], "substrate": "The cell has Ni₆₄ and one adatom, in 10.05 × 10.05 Å at 60°, and is 22.0 Å high. It was cut from the fcc crystal (a = 3.554 Å in RPBE), with close-packed rows along x, and its lowest 32 atoms are held. In RPBE the slab's moments of over 0.3 μB are all parallel. The clean slab was relaxed in each semilocal method, also from one random shake, which found nothing lower by over 0.02 eV. No other reconstruction was tried, whatever the real face does.", "method": {"RPBE": "Plane-wave PAW in the DFT code, with a cutoff of 420 eV (the middle of a smooth one), 3 × 3 k-points centred on Γ, Gaussian smearing of 0.15 eV extrapolated to zero, and a dipole correction. Spin is collinear, with a free moment. Each site and saddle is converged to 0.03 eV/Å on DFT's own forces, and each saddle's DFT curvature along its path is negative or nearly zero, unless a doubt says otherwise. Forces had an SCF tolerance of 1e-6 eV an atom, which is looser than the default. Each energy had the default, and the program's search for lower electronic states. In a magnetic slab that search keeps the order of the slab's moments.", "r²SCAN+rVV10": "Converged in the same way at its own lattice constant (-2.5%), with a cutoff of 510 eV. Its points began at RPBE's, and it had no search of its own for other sites or paths.", "search": "The learned potential PET-OMat-S v1.0.0, corrected to this case's 10 RPBE points, proposed the structures. From 6 unlike places it found 2 sites and traced 1 path between sites, and 4 exchanges with one surface atom, of which DFT followed the lowest if it came within about 0.6 eV of the hops. Every energy here is DFT's, but which sites a saddle joins, and the stability of each point in other directions, rest on that corrected potential. An exchange that DFT didn't follow can still end far below the adatom's lowest site.", "left_out": "The energies have no zero-point or thermal part, and no spin–orbit coupling. The cell is neutral, and the surface has no defects but those named."}, "known_errors": ["Against 87 measured barriers on flat faces, mostly of metals, r²SCAN+rVV10's median error is 26% (0.08 eV), more often too high than too low, which misses our mark of 20%. Between cases that share an adatom or a substrate and differ by over 0.1 eV, it has the right order in 169 of 186 pairs, with a mean error of 47% of the mean difference. The measurements have errors too, and those of different laboratories sometimes differ severalfold. On the 67 that all three have, the median errors are 25% in r²SCAN+rVV10, 26% in PBEsol and 19% in RPBE.", "Against 26 measured adsorption energies of metal atoms, nearly all on metals, r²SCAN+rVV10's median error is 26% (0.53 eV; always guessing the measured median gives 15%), and it binds too strongly in 21. That misses our mark of 10%.", "A harder search from other starts, begun on another potential, was made for 24 random cases of this sort. It changed none of 31 barriers by over 0.03 eV, and 2 more had a value in only one of the searches. Rearranged structures are only met by chance, and it met one over 0.1 eV below the usual search's lowest in 1 of those cases. In one its lowest site was 1.6 eV (20%) higher.", "In 15 random cases on flat metals, two more layers with a finer k-mesh and more vacuum changed barriers by a mean of 0.01 eV (2% of their mean size) and at most 0.03 eV, and adsorption energies by a mean of 0.04 eV (1% or less of their mean size) and at most 0.14 eV. In 1 case the larger cell gave no barrier. In one more the two cells' lowest sites were unlike structures, 2.8 eV apart.", "In 11 random cases on flat metals, a wider cell changed barriers by a mean of 0.01 eV (3% of their mean size) and at most 0.07 eV, and adsorption energies by a mean of 0.04 eV (1% of their mean size) and at most 0.11 eV. In one more the two cells' lowest sites were unlike structures, 1.1 eV apart."], "meanings": "An adsorption energy is from the clean slab and the free atom, and is negative where the atom binds. A barrier for hopping is the highest saddle on the lowest route that was found from the adatom's lowest site to a copy of it, less that site's energy. A structure counts as rearranged, and not as a site, if an atom of the slab has left its place, or if the adatom lies over 2 Å below where it would touch the slab from above (by covalent radii).", "energies_eV": {"barrier for hopping, in the easiest direction": {"RPBE": 0.069, "r²SCAN+rVV10": 0.083}, "adsorption energy": {"RPBE": -3.489, "r²SCAN+rVV10": -4.153}}, "rates_per_second": {"about": "At 25, 100, 250 and 400 °C, for crossing one copy of that saddle from the site that its barrier counts from, by transition-state theory with no tunnelling or recrossing. Every method takes RPBE's prefactors, which treat the adatom alone, on a held slab, as a quantum harmonic oscillator. The prefactors haven't been checked against measurements, and an error of 0.1 eV in a barrier changes a rate 49-fold at 25 °C and 5.6-fold at 400 °C.", "hopping, in the easiest direction": {"prefactor": "2.9e12, 2.9e12, 2.9e12, 2.9e12 (from vibrations of 3.9, 3.9 and 8.0 THz at the site, and 5.2 and 8.1 THz across the saddle)", "RPBE": "2.0e11, 3.4e11, 6.3e11, 8.8e11", "r²SCAN+rVV10": "1.1e11, 2.2e11, 4.6e11, 6.9e11"}}, "routes_in_RPBE": {"barrier for hopping, in the easiest direction": "Routes of this height span the whole plane. On the corrected potential one of them has 2 moves, of 1.5 and 1.4 Å, and advances by (-1.2, 2.2) Å."}, "sites_and_saddles_in_RPBE": {"lowest site": {"place": "an hcp hollow (above an atom of the second layer)", "nearest_neighbours_A": "2 Ni at 2.36, 1 Ni at 2.37", "height_over_the_clean_slab's_outermost_atom_A": 1.84, "most_displaced_atom_of_the_slab": "Ni, by 0.05 Å", "adatom's_Bader_charge_e": 0.97, "adatom's_Hirshfeld_moment_muB_along_the_top_layer's": -0.08, "change_in_the_work_function_eV": -0.36, "atoms_around_the_adatom_A": "Al 0.00 0.00 0.00; Ni 1.29 0.74 -1.83; Ni -1.30 0.74 -1.83; Ni 0.00 -1.50 -1.83; Ni 0.00 2.90 -1.82; Ni 2.51 -1.45 -1.82; Ni -2.51 -1.45 -1.82; Ni 0.00 0.00 -3.87"}, "saddle of the hop": {"energy_over_the_lowest_site_eV": 0.069, "place": "a bridge", "nearest_neighbours_A": "2 Ni at 2.31, 1 Ni at 2.74", "height_over_the_clean_slab's_outermost_atom_A": 1.85, "most_displaced_atom_of_the_slab": "Ni, by 0.09 Å", "adatom's_Bader_charge_e": 0.92, "adatom's_Hirshfeld_moment_muB_along_the_top_layer's": -0.1, "change_in_the_work_function_eV": -0.34, "adatom's_rough_share_of_the_motion_along_the_path": 0.97, "atoms_around_the_adatom_A": "Al 0.00 0.00 0.00; Ni 0.63 1.17 -1.88; Ni -0.69 -1.13 -1.88; Ni 1.81 -1.05 -1.77; Ni -1.89 1.09 -1.77; Ni 3.12 1.11 -1.84; Ni 0.60 -3.26 -1.84; Ni -0.66 3.30 -1.84; Ni -3.19 -1.08 -1.84; Ni -0.66 0.38 -3.89"}, "other site 1": {"energy_over_the_lowest_site_eV": 0.017, "place": "an fcc hollow (above no atom of the second layer)", "nearest_neighbours_A": "3 Ni at 2.37", "height_over_the_clean_slab's_outermost_atom_A": 1.87, "most_displaced_atom_of_the_slab": "Ni, by 0.03 Å", "adatom's_Bader_charge_e": 0.96, "adatom's_Hirshfeld_moment_muB_along_the_top_layer's": -0.1, "change_in_the_work_function_eV": -0.35, "atoms_around_the_adatom_A": "Al 0.00 0.00 0.00; Ni 0.00 1.48 -1.85; Ni 1.28 -0.74 -1.85; Ni -1.28 -0.74 -1.85; Ni -2.51 1.45 -1.84; Ni 2.52 1.45 -1.84; Ni 0.00 -2.91 -1.84; Ni -1.25 0.72 -3.89; Ni 1.25 0.72 -3.89; Ni 0.00 -1.45 -3.89"}}, "clean_surface": {"work_function_eV": {"RPBE": 4.86, "r²SCAN+rVV10": 4.98}, "top_layer's_d_band_centre_from_the_Fermi_level_eV": {"RPBE": {"Ni": -1.41}}, "largest_Hirshfeld_moment_of_an_atom_muB": {"RPBE": 0.71, "r²SCAN+rVV10": 0.84}}, "free_atom": {"moment_muB": {"RPBE": 1.0, "r²SCAN+rVV10": 1.0}}, "run_times": ["r²SCAN+rVV10 relaxation of a bulk metal in the DFT code (1 atoms): 9 s on 8 vCPUs (AMD EPYC).", "r²SCAN+rVV10 relaxation of a clean slab (64 atoms): 390 s on 16 vCPUs (AMD EPYC).", "RPBE relaxation of a bulk metal in the DFT code (1 atoms): 8 s on 8 vCPUs (AMD EPYC).", "RPBE relaxation of a clean slab, 2 runs (64 atoms): 31 to 157 s each on 16 vCPUs (AMD EPYC).", "search for sites and paths on the learned potential PET-OMat-S v1.0.0 (65 atoms): 140 s on 8 vCPUs (AMD EPYC).", "RPBE single points that steer the search in the DFT code, 3 runs (65 atoms): 77 to 135 s each on 16 vCPUs (AMD EPYC, Intel Xeon, Intel Xeon 6975P-C).", "search for sites and paths on the learned potential PET-OMat-S v1.0.0, corrected to the DFT points so far, 2 runs (65 atoms): 88 to 242 s each on 8 vCPUs (AMD EPYC, Intel Xeon).", "RPBE points that settle a minimum, and its search for lower states, in the DFT code, 2 runs (65 atoms): 200 to 304 s each on 16 vCPUs (Intel Xeon).", "RPBE points that settle a saddle, and its search for lower states, in the DFT code (65 atoms): 308 s on 16 vCPUs (Intel Xeon).", "RPBE single point of a clean slab, with the search for lower states, in the DFT code (64 atoms): 146 s on 16 vCPUs (AMD EPYC).", "RPBE states of a free atom in the DFT code (1 atoms): 41 s on 8 vCPUs (AMD EPYC).", "RPBE single points for the adatom's vibrations in the DFT code, 2 runs (65 atoms): 309 to 487 s each on 16 vCPUs (Intel Xeon).", "r²SCAN+rVV10 single point of a clean slab, with the search for lower states, in the DFT code (64 atoms): 299 s on 16 vCPUs (AMD EPYC).", "r²SCAN+rVV10 states of a free atom in the DFT code (1 atoms): 249 s on 8 vCPUs (AMD EPYC).", "r²SCAN+rVV10 points that settle a minimum, and its search for lower states, in the DFT code, 2 runs (65 atoms): 692 to 806 s each on 16 vCPUs (AMD EPYC, Intel Xeon).", "r²SCAN+rVV10 points that settle a saddle, and its search for lower states, in the DFT code (65 atoms): 769 s on 16 vCPUs (AMD EPYC)."]}